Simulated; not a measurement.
{"formula": "Zr2NiAs2", "space_group": "P6_3/mmc", "property": "plasma frequency and Fermi velocity", "method": {"name": "r²SCAN", "program": "The DFT code and BoltzTraP2 26.3.1", "known_error": "In our tests on 28 metals, its plasma frequencies missed the measured ones by 13% in the median and were mostly too high, most of all in the magnets Fe and FeSn, at 1.7 and 2.6 times the measured."}, "notes": ["BoltzTraP2 interpolated the bands from 648 irreducible k-points. The sums over the Fermi surface are at 300 K, without spin–orbit coupling. The plasma frequency is Drude's, unscreened. All electrons are taken to have one mean free path λ, which isn't calculated. Correlations that make electrons heavier are left out."], "structure": {"cell": {"a": 3.906, "c": 13.255}, "sites": [["Zr", "4f", "1/3", "2/3", 0.6122], ["Ni", "2b", 0, 0, 0.25], ["As", "2a", 0, 0, 0], ["As", "2c", "1/3", "2/3", 0.25]], "relaxed_in": "r²SCAN", "starting_structure": "a calculated one from the Materials Project"}, "values": {"plasma_frequency_eV": 2.33, "rms_fermi_velocity_1e5_m_per_s": 4.81, "resistivity_times_mean_free_path_1e-16_ohm_m2": 45.9, "lowest_plasma_frequency_eV": 2.31, "highest_plasma_frequency_eV": 2.36, "resistivity_times_mean_free_path_along_best_axis_1e-16_ohm_m2": 45.2, "resistivity_times_mean_free_path_along_worst_axis_1e-16_ohm_m2": 46.3}, "ground_state": {"method": "r²SCAN", "program": "dft", "energy_above_hull_meV_per_atom": 0, "magnetic_order": "none"}, "notes_on_the_results": {"notes": ["The plasma frequency is 2.31 eV in the ab plane and 2.36 along c, with a root mean square of 2.33.", "The resistivity times λ is 46.3 × 10⁻¹⁶ Ω m² in the ab plane and 45.2 along c, with a harmonic mean of 45.9."]}, "run_times": {"this_property": ["r²SCAN single point with band energies, 2 runs (10 atoms, 300 k-points): 13 s (bands at 57 k-points) and 17 s (bands at 99 k-points) on 4 vCPUs (AMD EPYC).", "r²SCAN single point with band energies, 5 runs (10 atoms, 300 k-points): from 20 s (bands at 320 k-points) to 32 s (bands at 648 k-points) on 16 vCPUs (Intel Xeon), summing to 2.1 min.", "BoltzTraP2, band interpolation and Boltzmann transport, 4 runs (10 atoms, 8 bands): from 4 s (57 irreducible k-points) to 9 s (648 irreducible k-points) on 4 vCPUs (AMD EPYC), summing to 21 s.", "Together these used 37 vCPU-minutes."]}}